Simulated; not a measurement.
{"formula": "BaClF", "space_group": "P4/nmm", "property": "Seebeck coefficient against doping and temperature", "of": {"carriers": "electrons"}, "method": {"name": "Boltzmann equation at a constant relaxation time, on HSE06's bands with spin–orbit coupling, as our own script fitted them to its levels and r²SCAN's", "program": "The DFT code and BoltzTraP2 26.3.1", "known_error": "In our only tests with gaps over 1 eV in r²SCAN, on three oxides and TiCoSb, whose gaps reach 2.2 eV, it fell short of all 14 measured coefficients, typically by a third."}, "notes": ["BoltzTraP2 interpolated the bands from 84 k-points that symmetry leaves distinct, and misses further points near the edges by about 1 meV.", "Each mass is that of one parabolic band with as many electrons and the same conductivity or Seebeck coefficient.", "The values without an axis are for grains of all orientations side by side.", "While one sign of carrier conducts, the coefficient depends on how the relaxation time changes with energy, and not on its length. The second set of values has scattering in proportion to the density of states, which in doped crystals missed measurements by more, nearly always falling short, and sometimes had the wrong sign.", "The highest power factor is sought among the dopings of 10¹⁷ to 10²¹ per cm³ that give the coefficient the carriers' own sign, and leave the Fermi level within 0.5 eV of the gap.", "Doping only moves the Fermi level in the static crystal's bands, which is crude at 10²¹ per cm³. Phonon drag and polarons are left out, and whether the crystal can be so doped or so heated isn't calculated.", "The remaining notes are on the crystal's structure and ground state.", "The gap of a halide in r²SCAN is typically 25 to 35% too narrow, by our tests."], "caution": "Some of these results are doubtful; see the notes after them.", "values": {"net_doping_per_cm3": [1e+18, 1e+19, 1e+20, 1e+21], "seebeck_coefficient_microvolt_per_K": {"300 K": [-422, -230, -77, null], "600 K": [-511, -315, -136, null], "900 K": [-564, -366, -179, null]}, "seebeck_coefficient_with_scattering_by_density_of_states_microvolt_per_K": {"300 K": [-373, -187, -53, null], "600 K": [-465, -270, -101, null], "900 K": [-517, -320, -139, null]}, "seebeck_coefficient_by_axis_microvolt_per_K": {"a": {"300 K": [-422, -230, -77, null], "600 K": [-512, -315, -136, null], "900 K": [-564, -367, -180, null]}, "c": {"300 K": [-421, -229, -77, null], "600 K": [-511, -314, -136, null], "900 K": [-563, -366, -178, null]}}, "conductivity_over_relaxation_time_1e18_per_ohm_m_s": {"300 K": [0.051, 0.51, 5.0, null], "600 K": [0.051, 0.51, 5.0, null], "900 K": [0.05, 0.5, 4.9, null]}, "conductivity_over_relaxation_time_by_axis_1e18_per_ohm_m_s": {"a": {"300 K": [0.061, 0.61, 6.0, null], "600 K": [0.061, 0.61, 6.0, null], "900 K": [0.06, 0.6, 5.9, null]}, "c": {"300 K": [0.031, 0.31, 3.0, null], "600 K": [0.031, 0.3, 3.0, null], "900 K": [0.03, 0.3, 3.0, null]}}, "fermi_level_above_the_conduction_band_bottom_eV": {"300 K": [-0.06, 0.01, 0.13, null], "600 K": [-0.18, -0.05, 0.12, null], "900 K": [-0.31, -0.13, 0.09, null]}, "conductivity_mass_in_electron_masses": {"300 K": [0.55, 0.55, 0.56, null], "600 K": [0.56, 0.56, 0.56, null], "900 K": [0.56, 0.57, 0.57, null]}, "seebeck_mass_in_electron_masses": {"300 K": [0.57, 0.57, 0.57, null], "600 K": [0.57, 0.57, 0.58, null], "900 K": [0.57, 0.57, 0.58, null]}, "highest_power_factor_over_relaxation_time_1e10_W_per_m_K2_s": {"300 K": 3.3, "600 K": 9.3, "900 K": 17}, "doping_at_that_power_factor_per_cm3": {"300 K": 4e+19, "600 K": 1e+20, "900 K": 2e+20}, "seebeck_coefficient_at_that_power_factor_microvolt_per_K": {"300 K": -131, "600 K": -131, "900 K": -136}, "gap_of_these_bands_eV": 6.78}, "structure": {"origin_choice": 2, "cell": {"a": 4.405, "c": 7.24}, "sites": [["Ba", "2c", 0.25, 0.25, 0.2039], ["Cl", "2c", 0.25, 0.25, 0.6495], ["F", "2a", 0.75, 0.25, 0]], "relaxed_in": "r²SCAN", "starting_structure": "a measured one from the Crystallography Open Database"}, "ground_state": {"method": "r²SCAN", "program": "dft", "energy_above_hull_meV_per_atom": 0, "magnetic_order": "none"}, "notes_on_the_results": {"notes": ["The bands are r²SCAN's, corrected by a fit to HSE06's own levels at 49 k-points. Near the edges the fit misses a point that is left out of it by about 2 meV, on average.", "The bands have a gap of 6.78 eV, against a gap of 5.91 eV in r²SCAN with spin–orbit coupling.", "Within 0.3 eV of their bottom, the conduction bands have minima at Γ (one valley).", "A null Seebeck coefficient at one doping is where the Fermi level would lie over 0.5 eV beyond the gap, which wasn't calculated."]}, "run_times": {"this_property": ["r²SCAN+SOC single point with band energies, 2 runs (6 atoms, 64 k-points): 5 s (bands at 40 k-points) and 8 s (bands at 48 k-points) on 16 vCPUs (AMD EPYC).", "r²SCAN+SOC single point with band energies, 2 runs (6 atoms, 64 k-points): 9 s (bands at 12 k-points) and 13 s (bands at 20 k-points) on 4 vCPUs (AMD EPYC).", "Gaussian-process model of a hybrid's correction to the bands, 3 runs: 1 s each on 4 vCPUs, summing to 3 s.", "HSE06+SOC single point with band energies, 2 runs (6 atoms, 75 k-points, light settings): 44 s (bands at 16 k-points) and 47 s (bands at 21 k-points) on 16 vCPUs (AMD EPYC).", "BoltzTraP2, band interpolation and Boltzmann transport (6 atoms, 8 bands, 84 irreducible k-points): 4 s on 4 vCPUs (AMD EPYC).", "BoltzTraP2, band interpolation and search for valleys (6 atoms, 8 bands, 84 irreducible k-points): 2 s on 4 vCPUs (Intel Xeon).", "Together these used 30 vCPU-minutes."]}}